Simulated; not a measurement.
{"property": "core-level binding energies and their shifts (XPS)", "surface": "bare amorphous Al₂O₃", "species": "ZrCl4 (zirconium tetrachloride), adsorbed whole. Its Zr is bonded to 2 O of the surface; 2 of its Cl are each bonded to 1 Al of the surface. Within the slab 1 Al–O bond formed.", "structure_from": "r²SCAN+rVV10 in our DFT code relaxed it, after a search with a learned potential. It's the lowest structure found in which the adsorbate stays whole, but the search also met a lower product of a reaction. In that functional it lies at -3.10 eV from the clean slab and the free adsorbate.", "series": ["Core levels after adsorption of the compounds MCl4 on bare amorphous Al₂O₃, changing the central atom M", "Core levels after adsorption of ZrCl4 on bare Al₂O₃, changing its form and face", "Core levels after adsorption of ZrCl4 on amorphous Al₂O₃, changing how the surface is ended"], "slab": "The slab was cut from a glass that the learned potential PET-MAD-S 1.6 quenched from the melt, and that r²SCAN+rVV10 relaxed to zero stress. Its lower part is held, and carries three split water molecules. That potential placed the water, and annealed the slab, and r²SCAN+rVV10 then chose among several forms. Here its cell has 36 Al, 57 O, 6 H, Zr and 4 Cl in all, on 1.11 nm², which makes 0.90 of the added species per nm². This is one patch of 1.1 nm² of one glass, whose sites differ from each other and from other patches'.", "definition": "A binding energy is the energy that takes one electron out of that atom's core shell, with the other electrons relaxed and the nuclei held, as in the main line of an X-ray photoelectron spectrum (XPS). It counts from the clean face's vacuum level, with the substrate's own lines held where they are on the clean face, as spectra are aligned in practice. A measured spectrum counts from the sample's Fermi level, and so lies several eV lower, so it's the distances between the lines here, the substrate's included, that compare with one. A shift is this line less the other, so that a positive one is a higher binding energy. Its initial-state part is the change in the depth of the shell's Kohn–Sham level without a hole, and its final-state part is the rest, which is negative where the hole is better screened. Satellites, multiplets and vibrations are left out.", "method": "Plane-wave PAW DFT in VASP 6.6.1, in r²SCAN, HSE06 and PBEsol, all on that one structure, with a cutoff of 450 eV, real-space projectors, Gaussian smearing of 0.05 eV, the Γ point, and the Coulomb kernel cut off across the vacuum. The PAW files are Al_GW, O, H, Zr_sv and Cl_GW. Each energy is the difference of two self-consistent total energies, with and without the hole (ΔSCF). The hole is spherical and has no spin, and the rest of the core is frozen. The runs have no spin. The electron leaves the slab. Our own classical correction turns the thin slab, with a hole in every cell, into a thick solid with one hole. It treats the hole as a charge in a layered dielectric (after Komsa and Pasquarello, Phys. Rev. Lett. 110, 095505, 2013), whose permittivity is the slab's own answer to a field in r²SCAN. With a hole the bands' fillings are held, with few or no empty bands, so VASP's warnings of too few bands and of their order are expected. The energy is minimised until a step gains under 3 meV, or for at most 16 steps (twice, if those still gain over 30), in PBEsol from the ground state's orbitals, and then in each other functional from the last one's. That aims at the state which grows out of the ground state, though where the hole pulls an empty level down, electrons can drift into it. Charges are Bader's, from critic2, and count the hole's own. They're only a rough guide to a shift, since a hole makes its atom's basin swell, and the border between two atoms of one element moves easily. So a species' gain of Bader electrons overstates what the hole draws from the slab, most of all where its atom is bonded to the surface. A bond here is a distance within about 0.4 Å of the sum of two covalent radii.", "scale": "The calculation gives only differences, so each functional is made to match one measured line of each element, which no shift depends on: Zr 3d5/2 at 178.8 eV from the Fermi level in zirconium (as given by the X-Ray Data Booklet), with HSE06 made to match r²SCAN on ZrCl4 gas instead; Cl 2p3/2 at 207.39 eV in HCl gas (as given by Beach, 1985); O 1s at 539.9 eV in H2O gas (as given by Ozaki et al., 2016); Al 2p3/2 at 72.7 eV from the Fermi level in aluminium (as given by Preobrajenski et al., 2021), with HSE06 made to match r²SCAN on AlCl3 gas instead. ", "known_errors": "Our lab check was on OH, water and small molecules on oxides, half of them on TiO₂. r²SCAN missed 14 measured shifts between two lines of one element in one sample by 0.30 eV on average, or 11% of their mean size (HSE06 by 0.31 eV and PBEsol by 0.29 eV), and by 1.1 at most, and had the right sign in 14 of the 14 of 0.2 eV or more. It missed 4 distances between lines of unlike elements by 0.34 eV on average, or 0.16% (HSE06 by 0.26 eV and PBEsol by 0.53 eV), and by 0.5 at most. That met our own marks. It had no case like this one, with such a species on this sort of substrate, so these values' errors may be larger. A transition metal's own line in a compound is less sure: r²SCAN missed 6 measured shifts of Ti, Cr, Fe and Co between gases by 0.45 eV on average, or 18% (HSE06 by 0.30 eV). The scale of Zr and Al is set in a metallic crystal, and carries over to other materials less well. On such scales r²SCAN's binding energies of gases were off from measurements by -0.1 to +0.1 eV for Sn, -1.2 to -0.3 eV for Ti, -1.1 to -0.3 eV for Cr, +0.3 to +0.4 eV for Fe and +0.2 to +0.9 eV for Co (at most 0.3%), and no other element was tested. A distance between such a line and another element's has that error too, and shifts between like compounds should be surer. On the molecules by which we chose the PAW files, r²SCAN's shifts differed on average from those of all-electron PySCF, whose whole core relaxes, by 0.05 eV for Zr (2%; 4 molecules; 0.05 eV in the final-state part alone), 0.09 eV for Cl (3%; 7 molecules; 0.03 eV in the final-state part alone), 0.03 eV for O (2%; 8 molecules; 0.05 eV in the final-state part alone) and 0.15 eV for Al (6%; 6 molecules; 0.09 eV in the final-state part alone). In tests on a few insulators and semiconductors, a line moved by 0.03 eV on average and 0.16 at most with the holes twice as far apart, at the same coverage (21 holes, in PBEsol); by 0.03 eV on average and 0.10 at most with a thicker slab (9 holes, in PBEsol); by 0.01 eV on average and 0.08 at most with a finer k-mesh (15 holes, in PBEsol); by 0.03 eV on average and 0.13 at most with a cutoff of 600 eV and exact projectors (9 holes, in r²SCAN). Between our thin slabs of one compound, the distance of the substrate's own lines from each other varies by up to about 0.4 eV (0.7 in SrTiO₃). No shift of a surface species from a free molecule was checked against measurements, and such a one also has the error of the face's vacuum level. The lines are for this coverage, and include the field of the species in the other cells. In three PBEsol tests outside metals, a quarter of the coverage moved a line by 0.14 to 0.37 eV, or 14 to 27% of the species' change to the vacuum level. A line also depends on its structure: bonds 0.02 Å shorter moved one molecule's Hf 4f by 0.22 eV.", "not_calculated": "The lines of 1 further sort of atom in or beside the species.", "substrate": {"about": "Its own lines are of a hole on one atom near the clean slab's middle, which is only 4 Å under its outermost atoms, moved by their initial-state shifts to the mean of that element's atoms there.", "binding_energy_eV": {"Al 2p3/2": {"r²SCAN": 80.01, "HSE06": 79.96, "PBEsol": 79.77}, "O 1s": {"r²SCAN": 536.87, "HSE06": 536.83, "PBEsol": 536.89}}, "standard_deviation_of_those_atoms'_levels_in_r²SCAN_eV": {"Al": 0.31, "O": 0.49}, "electronic_permittivity_in_the_slab's_middle_in_r²SCAN": 2.8, "change_of_the_vacuum_level_from_the_clean_face's_in_r²SCAN_eV": 0.52}, "lines": [{"line": "Zr 3d5/2", "atom": "Zr1", "which_is": "Zr in ZrCl4, bonded to 4 Cl, and to 2 O of the surface", "atoms_like_it_with_itself": 1, "bond_lengths_ang": {"Cl": [2.37, 2.37, 2.6, 2.6], "surface O": [2.15, 2.16]}, "height_over_the_clean_face's_outermost_heavy_atom_ang": 1.5, "binding_energy_eV": {"r²SCAN": 188.42, "HSE06": 188.46, "PBEsol": 187.96}, "shifts": [{"from": "free ZrCl4's Zr bonded to 4 Cl", "eV": {"r²SCAN": -0.93, "HSE06": -0.89, "PBEsol": -0.99}, "initial-state_part_in_r²SCAN_eV": 0.05, "final-state_part_in_r²SCAN_eV": -0.98}], "in_r²SCAN": {"bader_charge_without_and_with_the_hole_e": [2.46, 2.39], "species'_gain_of_bader_electrons_with_the_hole": 0.35, "correction_for_the_hole's_images_already_included_eV": 3.05}}, {"line": "Cl 2p3/2", "atom": "Cl2", "which_is": "Cl in ZrCl4, bonded to Zr, and to Al of the surface", "atoms_like_it_with_itself": 2, "bond_lengths_ang": {"Zr": [2.6], "surface Al": [2.33]}, "height_over_the_clean_face's_outermost_heavy_atom_ang": 1.3, "binding_energy_eV": {"r²SCAN": 205.37, "HSE06": 205.4, "PBEsol": 205.34}, "shifts": [{"from": "free ZrCl4's Cl bonded to Zr", "eV": {"r²SCAN": -0.62, "HSE06": -0.63, "PBEsol": -0.67}, "initial-state_part_in_r²SCAN_eV": 0.15, "final-state_part_in_r²SCAN_eV": -0.77}], "in_r²SCAN": {"bader_charge_without_and_with_the_hole_e": [-0.72, 0.02], "species'_gain_of_bader_electrons_with_the_hole": 0.15, "correction_for_the_hole's_images_already_included_eV": 3.0}}, {"line": "Cl 2p3/2", "atom": "Cl3", "which_is": "Cl in ZrCl4, bonded to Zr", "atoms_like_it_with_itself": 1, "bond_lengths_ang": {"Zr": [2.37]}, "height_over_the_clean_face's_outermost_heavy_atom_ang": 3.9, "binding_energy_eV": {"r²SCAN": 204.11, "HSE06": 204.14, "PBEsol": 204.14}, "shifts": [{"from": "free ZrCl4's Cl bonded to Zr", "eV": {"r²SCAN": -1.89, "HSE06": -1.88, "PBEsol": -1.86}, "initial-state_part_in_r²SCAN_eV": -1.01, "final-state_part_in_r²SCAN_eV": -0.88}], "in_r²SCAN": {"bader_charge_without_and_with_the_hole_e": [-0.61, 0.09], "species'_gain_of_bader_electrons_with_the_hole": 0.21, "correction_for_the_hole's_images_already_included_eV": 3.24}}, {"line": "Cl 2p3/2", "atom": "Cl4", "which_is": "Cl in ZrCl4, bonded to Zr", "atoms_like_it_with_itself": 1, "bond_lengths_ang": {"Zr": [2.37]}, "height_over_the_clean_face's_outermost_heavy_atom_ang": 1.7, "binding_energy_eV": {"r²SCAN": 204.69, "HSE06": 204.71, "PBEsol": 204.69}, "shifts": [{"from": "free ZrCl4's Cl bonded to Zr", "eV": {"r²SCAN": -1.3, "HSE06": -1.31, "PBEsol": -1.31}, "initial-state_part_in_r²SCAN_eV": -0.4, "final-state_part_in_r²SCAN_eV": -0.9}], "in_r²SCAN": {"bader_charge_without_and_with_the_hole_e": [-0.6, 0.08], "species'_gain_of_bader_electrons_with_the_hole": 0.15, "correction_for_the_hole's_images_already_included_eV": 3.06}}, {"line": "O 1s", "atom": "O5", "which_is": "surface O bonded to 2 Al, and to Zr of the species", "atoms_like_it_with_itself": 2, "bond_lengths_ang": {"Al": [1.77, 1.9], "species Zr": [2.16]}, "height_over_the_clean_face's_outermost_heavy_atom_ang": 0.2, "binding_energy_eV": {"r²SCAN": 536.7, "HSE06": 536.7, "PBEsol": 536.75}, "shifts": [{"from": "the substrate's own line", "eV": {"r²SCAN": -0.18, "HSE06": -0.13, "PBEsol": -0.14}, "initial-state_part_in_r²SCAN_eV": 0.21, "final-state_part_in_r²SCAN_eV": -0.39}], "in_r²SCAN": {"bader_charge_without_and_with_the_hole_e": [-1.53, -0.89], "range_of_the_like_atoms'_initial-state_shifts_from_this_one_eV": [0.0, 0.2], "correction_for_the_hole's_images_already_included_eV": 2.93}}, {"line": "Al 2p3/2", "atom": "Al6", "which_is": "surface Al bonded to 4 O, and to Cl of the species", "atoms_like_it_with_itself": 1, "bond_lengths_ang": {"O": [1.76, 1.77, 1.8, 1.98], "species Cl": [2.33]}, "height_over_the_clean_face's_outermost_heavy_atom_ang": -1.0, "binding_energy_eV": {"r²SCAN": 80.54, "HSE06": 80.52, "PBEsol": 80.25}, "shifts": [{"from": "the substrate's own line", "eV": {"r²SCAN": 0.53, "HSE06": 0.56, "PBEsol": 0.48}, "initial-state_part_in_r²SCAN_eV": 0.62, "final-state_part_in_r²SCAN_eV": -0.09}], "in_r²SCAN": {"bader_charge_without_and_with_the_hole_e": [2.48, 2.85], "correction_for_the_hole's_images_already_included_eV": 2.82}}, {"line": "Al 2p3/2", "atom": "Al7", "which_is": "surface Al bonded to 3 O, and to Cl of the species", "atoms_like_it_with_itself": 1, "bond_lengths_ang": {"O": [1.68, 1.77, 1.78], "species Cl": [2.25]}, "height_over_the_clean_face's_outermost_heavy_atom_ang": -0.2, "binding_energy_eV": {"r²SCAN": 80.05, "HSE06": 80.03, "PBEsol": 79.83}, "shifts": [{"from": "the substrate's own line", "eV": {"r²SCAN": 0.04, "HSE06": 0.07, "PBEsol": 0.06}, "initial-state_part_in_r²SCAN_eV": -0.06, "final-state_part_in_r²SCAN_eV": 0.1}], "in_r²SCAN": {"bader_charge_without_and_with_the_hole_e": [2.46, 2.87], "correction_for_the_hole's_images_already_included_eV": 2.89}}, {"line": "Al 2p3/2", "atom": "Al8", "which_is": "surface Al bonded to 5 O", "atoms_like_it_with_itself": 1, "bond_lengths_ang": {"O": [1.8, 1.81, 1.82, 1.86, 2.01]}, "height_over_the_clean_face's_outermost_heavy_atom_ang": -2.4, "binding_energy_eV": {"r²SCAN": 80.29, "HSE06": 80.25, "PBEsol": 80.03}, "shifts": [{"from": "the substrate's own line", "eV": {"r²SCAN": 0.28, "HSE06": 0.28, "PBEsol": 0.26}, "initial-state_part_in_r²SCAN_eV": 0.19, "final-state_part_in_r²SCAN_eV": 0.09}], "in_r²SCAN": {"bader_charge_without_and_with_the_hole_e": [2.51, 2.96], "correction_for_the_hole's_images_already_included_eV": 2.69}}], "agreement_of_the_functionals": {"shifts_whose_sign_they_agree_on": 7, "shifts_whose_sign_they_disagree_on": 0, "other_shifts_within_0.1_eV_of_zero_in_one_or_more": 1, "their_mean_span": "0.04 eV, or 6% of the shifts' mean size"}, "clean_face's_top_atoms'_binding_energies_in_r²SCAN_eV": ["O bonded to 3 Al, 0.7 Å deep: 536.45", "O bonded to 3 Al, 1.3 Å deep: 537.56", "Al bonded to 4 O, 1.8 Å deep: 80.06", "O bonded to 2 Al, 1.2 Å deep: 535.84", "O bonded to 2 Al, 0.9 Å deep: 536.95", "Al bonded to 5 O, 0.9 Å deep: 79.80", "Al bonded to 5 O, 2.2 Å deep: 80.39", "Al bonded to 3 O, 0.5 Å deep: 79.98"], "structure": {"about": "In Å, with z along the outward normal. The atoms with lines are numbered, and the rest of the species and the slab's nearest atoms follow.", "cell_ang": [[10.363, 0.0, 0.0], [-0.074, 10.699, 0.0], [0.0, 0.0, 24.0]], "atoms": ["Zr1 0.00 0.00 0.00", "Cl2 0.03 -2.59 -0.21", "Cl3 0.27 -0.35 2.33", "Cl4 -2.30 0.53 0.18", "O5 0.03 1.69 -1.35", "Al6 0.01 -2.29 -2.52", "Al7 1.73 1.98 -1.71", "Al8 1.97 -3.56 -3.95", "Cl 2.41 0.96 0.17", "O 2.68 3.30 -2.15", "O -0.22 -0.60 -2.06", "O 0.34 -3.99 -2.86", "O 2.24 0.74 -2.88", "O 2.40 -5.30 -4.11", "O 1.53 -1.89 -3.38", "O 0.98 -3.44 -5.47", "O 3.79 -3.38 -4.30", "Al -1.17 0.87 -2.57", "O -1.23 -2.14 -4.06", "Al 1.13 -0.22 -3.84", "Al 4.10 -5.16 -4.94", "O -2.35 2.26 -2.79", "O -0.27 0.92 -4.11", "Al -0.85 -4.93 -3.64", "Al 1.78 -4.25 -6.90", "Al 3.94 0.54 -3.25", "O -2.73 -0.18 -2.79", "Al 4.23 3.53 -2.87", "Al 1.36 -6.57 -4.73", "Al -0.70 -2.97 -5.61", "Al -2.92 -1.63 -3.76", "Al 4.99 -2.23 -3.79", "O 3.56 -4.90 -6.68"]}, "run_times": ["the ground state of a slab in VASP, in PBEsol and then r²SCAN and then HSE06, with its answer to a field (104 atoms): 708 s on 16 vCPUs (Intel Xeon).", "a core hole of a slab in VASP, in PBEsol and then r²SCAN and then HSE06, 8 runs (104 atoms): 363 to 513 s each on 16 vCPUs (AMD EPYC, Intel Xeon)."]}